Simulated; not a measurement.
{"material": "amorphous Fe₅₆Co₂₅B₁₄Zr₅", "nominal_atomic_percent": {"B": 14.0, "Co": 25.0, "Fe": 56.0, "Zr": 5.0}, "how_its_cells_were_made": "The learned potential PET-OMat-S 1.0 cooled 4 melts of about 100 atoms (starting temperature 2600 to 2900 K) at 71 to 79 K/ps, with its pressure corrected to DFT's, to 45% of their starting temperature, and then to 300 K in a few ps. VASP, in r²SCAN at one k-point, with collinear spin from a ferromagnetic start, then relaxed each glass's atoms and volume at 0 K. So fast a quench leaves more disorder than a real glass has, and the composition may really crystallise or unmix.", "cell": "Number 1 of 4. One cell's values scatter about the glass's.", "atoms_in_the_cell": {"B": 14, "Co": 24, "Fe": 55, "Zr": 5}, "structure": {"method": "A learned potential's quench, relaxed in r²SCAN by VASP.", "cubic_cell_side_angstrom": 10.329, "positions_angstrom": {"B": [[8.6, 2.55, 9.43], [10.17, 9.77, 4.64], [0.42, 4.27, 7.16], [2.0, 4.62, 2.1], [2.56, 8.23, 4.08], [8.82, 6.33, 2.81], [3.33, 4.89, 8.4], [9.68, 0.18, 7.59], [8.23, 1.48, 2.65], [7.61, 8.08, 4.93], [3.86, 0.74, 5.38], [0.71, 1.17, 0.44], [4.36, 4.75, 5.45], [7.57, 2.32, 6.08]], "Co": [[5.57, 4.98, 9.03], [0.47, 2.91, 9.77], [8.44, 9.69, 3.75], [3.42, 5.95, 1.67], [7.67, 1.43, 0.52], [6.8, 0.04, 2.15], [8.11, 8.92, 8.37], [5.29, 8.54, 1.35], [3.35, 2.65, 5.75], [7.01, 9.92, 6.0], [3.14, 6.39, 5.01], [5.16, 4.4, 1.06], [7.04, 1.32, 4.32], [0.87, 9.33, 0.33], [2.05, 0.52, 1.83], [1.15, 8.02, 5.51], [3.49, 9.93, 3.72], [7.15, 3.26, 7.92], [6.16, 6.43, 0.87], [0.64, 5.46, 5.21], [2.73, 8.86, 8.32], [2.71, 1.72, 10.28], [0.99, 9.25, 3.19], [1.27, 5.18, 8.76]], "Fe": [[5.59, 7.9, 9.17], [9.88, 6.97, 9.59], [5.8, 6.49, 4.93], [2.13, 2.91, 7.99], [5.63, 1.53, 6.47], [10.31, 7.51, 1.75], [9.84, 2.28, 7.65], [3.73, 9.79, 10.08], [9.26, 4.53, 8.94], [4.71, 3.66, 7.29], [2.79, 8.49, 1.77], [2.16, 6.88, 7.43], [4.38, 7.46, 3.25], [0.73, 3.04, 5.4], [8.63, 5.74, 0.9], [9.66, 0.24, 1.75], [3.87, 6.38, 9.75], [10.19, 4.77, 3.08], [2.47, 4.71, 6.51], [8.89, 3.96, 6.19], [1.36, 0.64, 8.75], [0.34, 8.8, 8.23], [4.51, 0.54, 1.81], [6.77, 7.73, 6.82], [7.03, 7.43, 2.97], [1.18, 2.79, 1.81], [7.62, 0.96, 8.03], [6.29, 10.08, 10.1], [3.64, 2.96, 1.99], [1.79, 7.34, 10.09], [6.87, 5.32, 6.94], [7.54, 6.39, 9.07], [5.51, 9.92, 7.95], [3.56, 0.96, 7.67], [4.85, 4.82, 3.37], [6.37, 2.67, 2.2], [0.6, 5.12, 0.69], [2.81, 4.13, 0.01], [9.14, 3.11, 1.36], [2.42, 1.68, 3.84], [9.65, 7.59, 4.15], [7.25, 4.88, 2.67], [4.54, 6.22, 7.2], [10.3, 1.51, 3.61], [8.5, 3.13, 3.98], [5.82, 9.43, 4.02], [8.15, 5.78, 4.77], [1.66, 6.57, 3.15], [2.58, 4.18, 3.99], [4.84, 1.86, 3.91], [6.24, 3.73, 5.12], [9.45, 0.6, 9.61], [9.17, 9.07, 6.19], [9.16, 1.1, 5.67], [7.24, 3.99, 0.02]], "Zr": [[9.48, 6.59, 7.0], [1.5, 0.33, 6.08], [5.16, 2.15, 9.61], [4.11, 8.67, 6.06], [8.15, 8.56, 0.66]]}}, "density": {"method": "The volume that VASP's r²SCAN gave after the learned potential's quench.", "known_error": "Against 31 measured amorphous metals it was 3% high on average, and its root-mean-square error in a change was 9%.", "g_per_cm3": 7.67}}